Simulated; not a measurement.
{"material": "LaGa₀.₂₅Sc₀.₇₅O₃/Ba₀.₅Ca₀.₅SnO₃ on GdScO₃(001)", "family": "junctions of perovskite oxides", "design": {"substrate": "GdScO3", "face": "001", "first": "LaGa0.25Sc0.75O3", "second": "Ba0.5Ca0.5SnO3"}, "junction": "LaGa₀.₂₅Sc₀.₇₅O₃/Ba₀.₅Ca₀.₅SnO₃ on GdScO₃(001)", "structure": "perovskite", "substrate": "GdScO₃", "face": "(001)", "method": {"program": "dft", "version": "0.2.0 for most permittivities and relaxations of superlattices", "settings": "PAW at 520 eV. Each layer is relaxed in r²SCAN as a strained bulk crystal. Its band edges are those of a dielectric-dependent hybrid, which is PBE0 with its share of exact exchange set once to the inverse of the layer's electronic permittivity in r²SCAN. r²SCAN adds the shifts from a finer k-mesh and from spin–orbit coupling. The potentials at the atoms of an r²SCAN superlattice line up the two layers, whose middles are held while the interfaces relax, and the barriers are the mean of its two interfaces'."}, "check_against_measurements": {"summary": "The barrier for holes was compared with five measured junctions (Schafranek et al., 2011; Treske et al., 2015; Baniecki et al., 2017; Kim et al., 2019; Hoffmann et al., 2026), which are too few for a verdict. Two of the five are photoemission values that their authors think 0.3 and 0.4 eV too small, and two more junctions were left out since laboratories disagree. Its mean error was 0.58 eV in a value, more than the measured values' mean size of 0.34 eV, and 0.43 eV in a change between two junctions, which beats predicting no change (0.73 eV) only through one of the five. Two barriers calculated as 1.1 eV were measured as 0.16 and 0.30 eV, and one calculated as −0.54 eV as 0.15 eV. HSE06, which hadn't been chosen beforehand, did better on the same five, with 0.37 eV in a value and 0.16 eV in a change. The barrier for electrons did worse than predicting no change, with a mean error of 1.2 eV on six junctions, whose values were derived from valence offsets and gaps, or from tunnelling fits that their authors call underestimates (Kim et al., 2017 and 2019; Cho et al., 2021). Alloys and the gaps are unchecked.", "properties": {"barrier for holes": {"bar": "missed, with too few cases, an error in a change of 0.43 eV, against a bar of 0.35 and 0.73 for predicting no change, and an error in a value of 0.58 eV, against a bar of 0.17", "least_change_taken_as_resolved": "0.75 eV"}}, "failed": {"barrier for electrons": "an error in a change of 0.83 eV, against a bar of 0.13 and 0.27 for predicting no change"}}, "warnings": "An alloy is one small ordered cell, the interfaces are undoped, and the atoms don't vibrate. Whether a layer could be grown, or would relax its strain, separate or take another structure, is untested. Each bulk layer keeps a centre of inversion, so a ferroelectric is calculated unpolarised. The superlattice's free planes can polarise. In five junctions with a titanate, barring their moves in the plane changed the r²SCAN line-up by up to 0.05 eV. Relaxed in the DFT code's r²SCAN, eleven alloys' lattice constants lay from 0.1% below to 0.8% above the interpolated ones, so an alloy's strains can be out by that much. Two B cations in equal amounts are in rock-salt order, whose gap may be far from a random alloy's. The layers share an AO plane at one interface and a BO₂ plane at the other, and the barriers are the mean of the two. Those planes leave no charge even where the cations' valences differ, so any electron gas is left out.", "definitions": "The barrier for electrons is the second layer's conduction edge less the first's, and that for holes is the first's valence edge less the second's. Of the four methods, the last is the result, and the only one that the check against measurements speaks of. The substrate only sets the lattice in the plane. Strain is positive under tension, against a lattice that in an alloy is interpolated linearly between calculated ones.", "barriers_from_the_first_layer_into_the_second_eV": {"r²SCAN": {"electrons": -2.445, "holes": 0.521}, "HSE06": {"electrons": -2.969, "holes": 0.613}, "dielectric-dependent hybrid": {"electrons": -2.867, "holes": 0.788}, "that hybrid with spin–orbit coupling": {"electrons": -2.87, "holes": 0.792}}, "calculated_alignment": "staggered (type II)", "layers": [{"material": "LaGa₀.₂₅Sc₀.₇₅O₃", "is_an_ordered_model_of_an_alloy": true, "strains_along_the_cell_vectors_in_the_plane_percent": [-1.34, -1.34], "principal_strains_in_the_plane_percent": [-1.34, -1.34], "strain_along_the_growth_percent": 1.22, "mean_bonds_A": {"Ga–O": 2.004, "Sc–O": 2.081}, "mean_B_O_B_angles_degrees": {"in the plane": 151.0, "across the plane": 152.1}, "electronic_permittivity_r2scan": 4.64, "share_of_exact_exchange": 0.215, "orbitals_of_the_edges_r2scan": {"valence": {"O 2p": 0.967, "La 5p": 0.01, "La 5d": 0.013, "La 4f": 0.005}, "conduction": {"O 2p": 0.038, "Sc 3d": 0.551, "La 5d": 0.125, "La 4f": 0.284}}, "gap_eV": {"r²SCAN": 4.663, "HSE06": 6.019, "dielectric-dependent hybrid": 6.408, "that hybrid with spin–orbit coupling": 6.408}, "structure_before_relaxing_A": {"symbols": ["O", "O", "O", "O", "O", "O", "O", "O", "O", "O", "O", "O", "Ga", "Sc", "Sc", "Sc", "La", "La", "La", "La"], "cell": [[5.601, 0.0, 0.0], [0.0, 5.601, 0.0], [0.0, 0.0, 8.093183]], "positions": [[1.260225, 1.540275, -0.202342], [4.060725, 1.260225, 0.202342], [1.540275, 4.340775, -0.202342], [4.340775, 4.060725, 0.202342], [0.280033, 0.0, 2.023296], [2.520467, 2.8005, 2.023296], [1.260225, 1.540275, 4.248933], [4.060725, 1.260225, 3.84425], [1.540275, 4.340775, 4.248933], [4.340775, 4.060725, 3.84425], [-0.280033, 0.0, 6.069887], [3.080533, 2.8005, 6.069887], [0.0, 0.0, 0.0], [2.8005, 2.8005, 0.0], [0.0, 0.0, 4.046591], [2.8005, 2.8005, 4.046591], [2.8005, 0.0, 2.023296], [0.0, 2.8005, 2.023296], [2.8005, 0.0, 6.069887], [0.0, 2.8005, 6.069887]]}, "structure_after_relaxing_A": {"symbols": ["O", "O", "O", "O", "O", "O", "O", "O", "O", "O", "O", "O", "Ga", "Sc", "Sc", "Sc", "La", "La", "La", "La"], "cell": [[5.601, 0.0, 0.0], [0.0, 5.601, 0.0], [0.02569, -0.003806, 8.126277]], "positions": [[1.189946, 1.562624, 7.761729], [4.049878, 1.171086, 0.372898], [1.576811, 4.426109, 7.753379], [4.436744, 4.03457, 0.364548], [0.497358, 0.116773, 1.983422], [2.320227, 2.92392, 2.022422], [1.131944, 1.680818, 4.4591], [3.933291, 1.113864, 3.660247], [1.693399, 4.483331, 4.46603], [4.494746, 3.916376, 3.667177], [5.129332, -0.120579, 6.142855], [3.306463, 2.673274, 6.103855], [0.0, 0.0, -0.0], [2.8005, 2.8005, -0.0], [0.012845, -0.001903, 4.063139], [2.813345, 2.798597, 4.063139], [2.862862, -0.188245, 2.000799], [-0.037779, 2.594482, 1.992675], [2.763828, 0.18444, 6.125478], [0.063468, 3.002713, 6.133603]]}}, {"material": "Ba₀.₅Ca₀.₅SnO₃", "is_an_ordered_model_of_an_alloy": true, "strains_along_the_cell_vectors_in_the_plane_percent": [-2.03, -2.03], "principal_strains_in_the_plane_percent": [-2.03, -2.03], "strain_along_the_growth_percent": 2.72, "mean_bonds_A": {"Sn–O": 2.055}, "mean_B_O_B_angles_degrees": {"in the plane": 156.0, "across the plane": 159.6}, "electronic_permittivity_r2scan": 4.1, "share_of_exact_exchange": 0.244, "orbitals_of_the_edges_r2scan": {"valence": {"O 2p": 0.979, "Ba 5p": 0.017}, "conduction": {"O 2s": 0.243, "O 2p": 0.19, "Sn 5s": 0.469, "Ba 5s": 0.006, "Ba 6s": 0.05, "Ca 4s": 0.04}}, "gap_eV": {"r²SCAN": 2.74, "HSE06": 3.663, "dielectric-dependent hybrid": 4.33, "that hybrid with spin–orbit coupling": 4.33}, "structure_before_relaxing_A": {"symbols": ["O", "O", "O", "O", "O", "O", "O", "O", "O", "O", "O", "O", "Sn", "Sn", "Sn", "Sn", "Ba", "Ca", "Ba", "Ca"], "cell": [[5.601, 0.0, 0.0], [0.0, 5.601, 0.0], [0.0, 0.0, 8.186067]], "positions": [[1.260225, 1.540275, -0.204628], [4.060725, 1.260225, 0.204628], [1.540275, 4.340775, -0.204628], [4.340775, 4.060725, 0.204628], [0.280083, 0.0, 2.046517], [2.520417, 2.8005, 2.046517], [1.260225, 1.540275, 4.297661], [4.060725, 1.260225, 3.888406], [1.540275, 4.340775, 4.297661], [4.340775, 4.060725, 3.888406], [-0.280083, 0.0, 6.13955], [3.080583, 2.8005, 6.13955], [0.0, 0.0, 0.0], [2.8005, 2.8005, 0.0], [0.0, 0.0, 4.093034], [2.8005, 2.8005, 4.093034], [2.8005, 0.0, 2.046517], [0.0, 2.8005, 2.046517], [2.8005, 0.0, 6.13955], [0.0, 2.8005, 6.13955]]}, "structure_after_relaxing_A": {"symbols": ["O", "O", "O", "O", "O", "O", "O", "O", "O", "O", "O", "O", "Sn", "Sn", "Sn", "Sn", "Ba", "Ca", "Ba", "Ca"], "cell": [[5.601, 0.0, 0.0], [0.0, 5.601, 0.0], [0.0, 0.0, 8.305907]], "positions": [[1.121483, 1.679022, 7.940894], [3.982983, 1.182477, 0.000537], [1.618017, 4.418523, 8.30537], [4.479517, 3.921978, 0.365012], [0.149543, 0.342393, 2.076477], [2.457585, 2.651576, 2.076477], [1.121483, 1.679022, 4.517966], [3.982983, 1.182477, 4.152417], [1.618017, 4.418523, 4.15349], [4.479517, 3.921978, 3.787941], [5.451457, -0.342393, 6.22943], [3.143415, 2.949424, 6.22943], [0.0, -0.0, -0.0], [2.8005, 2.8005, -0.0], [0.0, -0.0, 4.152953], [2.8005, 2.8005, 4.152953], [2.870554, -0.070284, 2.076477], [0.08113, 2.718953, 2.076477], [2.730446, 0.070284, 6.22943], [-0.08113, 2.882047, 6.22943]]}}], "superlattice": {"thicknesses_A": {"Ba₀.₅Ca₀.₅SnO₃": 22.8, "LaGa₀.₂₅Sc₀.₇₅O₃": 26.4}, "atoms_held": [1, 3, 6, 8, 11, 14, 17, 20, 23, 26, 29, 31, 34, 36, 39, 42, 45, 48, 51, 53, 56, 59, 63, 66, 70, 73, 76, 79, 82, 85, 89, 92, 95, 98, 102, 105, 108, 111, 115, 118], "structure_before_relaxing_A": {"symbols": ["O", "O", "O", "O", "O", "O", "O", "O", "O", "O", "O", "O", "O", "O", "O", "O", "O", "O", "O", "O", "O", "O", "O", "O", "O", "O", "O", "O", "O", "O", "O", "O", "O", "Sn", "Sn", "Sn", "Sn", "Sn", "Sn", "Sn", "Sn", "Sn", "Sn", "Sn", "Ba", "Ba", "Ba", "Ca", "Ca", "Ca", "Ba", "Ba", "Ca", "Ca", "Ca", "O", "O", "O", "O", "O", "O", "O", "O", "O", "O", "O", "O", "O", "O", "O", "O", "O", "O", "O", "O", "O", "O", "O", "O", "O", "O", "O", "O", "O", "O", "O", "O", "O", "O", "O", "O", "O", "O", "O", "Ga", "Ga", "Ga", "Sc", "Sc", "Sc", "Sc", "Sc", "Sc", "Sc", "Sc", "Sc", "Sc", "La", "La", "La", "La", "La", "La", "La", "La", "La", "La", "La", "La", "La"], "cell": [[5.601, 0.0, 0.0], [0.0, 5.601, 0.0], [0.083492, -0.01237, 49.251644]], "positions": [[1.204975, 1.666652, 48.886632], [1.121483, 1.679022, 7.940894], [1.121483, 1.679022, 16.246801], [3.982983, 1.182477, 8.306444], [3.982983, 1.182477, 16.612351], [1.70151, 4.406154, 49.251108], [1.618017, 4.418523, 8.30537], [1.618017, 4.418523, 16.611277], [4.479517, 3.921978, 8.670919], [4.479517, 3.921978, 16.976826], [0.149543, 0.342393, 2.076477], [0.149543, 0.342393, 10.382384], [0.149543, 0.342393, 18.688291], [2.457585, 2.651576, 2.076477], [2.457585, 2.651576, 10.382384], [2.457585, 2.651576, 18.688291], [1.121483, 1.679022, 4.517966], [1.121483, 1.679022, 12.823873], [1.121483, 1.679022, 21.12978], [3.982983, 1.182477, 4.152417], [3.982983, 1.182477, 12.458324], [3.982983, 1.182477, 20.764231], [1.618017, 4.418523, 4.15349], [1.618017, 4.418523, 12.459397], [1.618017, 4.418523, 20.765304], [4.479517, 3.921978, 3.787941], [4.479517, 3.921978, 12.093848], [4.479517, 3.921978, 20.399755], [5.451457, 5.258607, 6.22943], [5.451457, 5.258607, 14.535337], [3.143415, 2.949424, 6.22943], [3.143415, 2.949424, 14.535337], [3.143415, 2.949424, 22.841244], [-0.0, 0.0, 0.0], [5.601, 0.0, 8.305907], [5.601, 0.0, 16.611814], [2.8005, 2.8005, 8.305907], [2.8005, 2.8005, 16.611814], [5.601, 0.0, 4.152953], [5.601, 0.0, 12.45886], [5.601, 0.0, 20.764767], [2.8005, 2.8005, 4.152953], [2.8005, 2.8005, 12.45886], [2.8005, 2.8005, 20.764767], [2.870554, 5.530716, 2.076477], [2.870554, 5.530716, 10.382384], [2.870554, 5.530716, 18.688291], [0.08113, 2.718953, 2.076477], [0.08113, 2.718953, 10.382384], [0.08113, 2.718953, 18.688291], [2.730446, 0.070284, 6.22943], [2.730446, 0.070284, 14.535337], [5.51987, 2.882047, 6.22943], [5.51987, 2.882047, 14.535337], [5.51987, 2.882047, 22.841244], [1.170679, 1.565478, 24.508265], [1.196369, 1.561672, 32.634542], [1.222059, 1.557866, 40.760819], [4.056301, 1.170134, 25.245711], [4.081991, 1.166328, 33.371988], [4.107681, 1.162522, 41.498265], [4.049878, 1.171086, 0.372898], [1.557544, 4.428963, 24.499915], [1.583234, 4.425157, 32.626192], [1.608924, 4.421351, 40.752469], [4.443167, 4.033618, 25.237361], [4.468857, 4.029812, 33.363638], [4.494547, 4.026006, 41.489915], [4.436744, 4.03457, 0.364548], [0.503781, 0.115821, 26.856235], [0.529471, 0.112015, 34.982512], [0.555161, 0.108209, 43.108789], [2.32665, 2.922968, 26.895235], [2.35234, 2.919162, 35.021512], [2.37803, 2.915356, 43.147789], [1.138367, 1.679866, 29.331913], [1.164057, 1.67606, 37.45819], [1.189747, 1.672254, 45.584467], [3.939714, 1.112912, 28.53306], [3.965404, 1.109106, 36.659337], [3.991094, 1.1053, 44.785614], [1.699822, 4.482379, 29.338843], [1.725512, 4.478573, 37.46512], [1.751202, 4.474767, 45.591397], [4.501169, 3.915424, 28.53999], [4.526859, 3.911618, 36.666267], [4.552549, 3.907812, 44.792544], [5.110065, 5.483275, 22.889391], [5.135755, 5.479469, 31.015668], [5.161445, 5.475663, 39.141945], [5.187135, 5.471857, 47.268222], [3.312886, 2.672322, 30.976668], [3.338576, 2.668516, 39.102945], [3.364266, 2.66471, 47.229222], [5.607423, -0.000952, 24.872813], [5.633113, -0.004758, 32.99909], [5.658803, -0.008564, 41.125367], [2.806923, 2.799548, 24.872813], [2.832613, 2.795742, 32.99909], [2.858303, 2.791936, 41.125367], [2.8005, 2.8005, -0.0], [5.620268, -0.002855, 28.935952], [5.645958, -0.006661, 37.062229], [5.671648, -0.010467, 45.188506], [2.819768, 2.797645, 28.935952], [2.845458, 2.793839, 37.062229], [2.871148, 2.790033, 45.188506], [2.869285, 5.411803, 26.873612], [2.894975, 5.407997, 34.999889], [2.920665, 5.404191, 43.126166], [5.569644, 2.59353, 26.865488], [5.595334, 2.589724, 34.991765], [5.621024, 2.585918, 43.118042], [2.744561, 0.187294, 22.872014], [2.770251, 0.183488, 30.998291], [2.795941, 0.179682, 39.124568], [2.821631, 0.175876, 47.250845], [0.069891, 3.001761, 31.006416], [0.095581, 2.997955, 39.132693], [0.121271, 2.994149, 47.25897]]}, "structure_after_relaxing_A": {"symbols": ["O", "O", "O", "O", "O", "O", "O", "O", "O", "O", "O", "O", "O", "O", "O", "O", "O", "O", "O", "O", "O", "O", "O", "O", "O", "O", "O", "O", "O", "O", "O", "O", "O", "Sn", "Sn", "Sn", "Sn", "Sn", "Sn", "Sn", "Sn", "Sn", "Sn", "Sn", "Ba", "Ba", "Ba", "Ca", "Ca", "Ca", "Ba", "Ba", "Ca", "Ca", "Ca", "O", "O", "O", "O", "O", "O", "O", "O", "O", "O", "O", "O", "O", "O", "O", "O", "O", "O", "O", "O", "O", "O", "O", "O", "O", "O", "O", "O", "O", "O", "O", "O", "O", "O", "O", "O", "O", "O", "O", "Ga", "Ga", "Ga", "Sc", "Sc", "Sc", "Sc", "Sc", "Sc", "Sc", "Sc", "Sc", "Sc", "La", "La", "La", "La", "La", "La", "La", "La", "La", "La", "La", "La", "La"], "cell": [[5.601, 0.0, 0.0], [0.0, 5.601, 0.0], [0.083492, -0.01237, 49.251644]], "positions": [[1.303808, 1.542338, 48.847674], [1.121483, 1.679022, 7.940894], [1.10465, 1.67506, 16.261385], [3.982983, 1.182477, 8.306444], [3.977148, 1.183029, 16.681679], [1.733169, 4.409465, 48.901318], [1.618017, 4.418523, 8.30537], [1.606322, 4.409048, 16.584628], [4.479517, 3.921978, 8.670919], [4.462059, 3.916996, 16.958933], [0.203676, 0.30575, 2.10892], [0.149543, 0.342393, 10.382384], [0.188369, 0.301905, 18.710771], [2.399741, 2.699554, 2.123378], [2.457585, 2.651576, 10.382384], [2.399551, 2.695792, 18.718426], [1.082497, 1.687064, 4.553928], [1.121483, 1.679022, 12.823873], [1.185461, 1.624441, 21.235838], [3.968077, 1.185076, 4.08512], [3.982983, 1.182477, 12.458324], [3.914725, 1.077176, 20.730161], [1.599723, 4.426288, 4.210439], [1.618017, 4.418523, 12.459397], [1.703013, 4.459464, 21.07622], [4.452061, 3.931816, 3.835721], [4.479517, 3.921978, 12.093848], [4.547923, 3.869281, 20.311688], [5.427368, 5.269675, 6.247793], [5.451457, 5.258607, 14.535337], [3.143728, 2.931945, 6.23497], [3.143415, 2.949424, 14.535337], [3.291619, 2.803198, 22.790851], [0.010601, -0.026658, 0.048437], [5.601, 0.0, 8.305907], [5.593481, -0.014336, 16.623233], [2.8005, 2.8005, 8.305907], [2.783426, 2.795201, 16.620666], [5.586013, -0.004555, 4.179263], [5.601, 0.0, 12.45886], [5.603707, -0.015246, 20.812976], [2.767522, 2.798749, 4.160903], [2.8005, 2.8005, 12.45886], [2.851108, 2.791291, 20.792409], [2.855672, 5.498507, 2.051293], [2.870554, 5.530716, 10.382384], [2.850938, 5.493514, 18.725669], [0.038931, 2.669644, 2.218236], [0.08113, 2.718953, 10.382384], [0.041847, 2.663567, 18.612577], [2.729995, 0.075956, 6.227115], [2.730446, 0.070284, 14.535337], [5.513816, 2.897515, 6.252502], [5.51987, 2.882047, 14.535337], [5.652932, 2.996422, 22.969538], [1.180909, 1.559702, 24.463849], [1.196369, 1.561672, 32.634542], [1.225374, 1.556092, 40.751261], [4.04921, 1.13326, 25.1249], [4.081991, 1.166328, 33.371988], [4.113331, 1.159516, 41.490967], [3.973389, 1.104364, 0.047754], [1.594115, 4.440897, 24.543059], [1.583234, 4.425157, 32.626192], [1.611195, 4.417344, 40.756074], [4.460312, 4.033334, 25.210119], [4.468857, 4.029812, 33.363638], [4.497505, 4.023791, 41.482767], [4.599814, 3.849573, 0.42409], [0.504472, 0.133362, 26.834535], [0.529471, 0.112015, 34.982512], [0.557904, 0.109968, 43.086539], [2.353877, 2.900901, 26.862112], [2.35234, 2.919162, 35.021512], [2.392435, 2.889967, 43.134681], [1.15383, 1.673393, 29.329237], [1.164057, 1.67606, 37.45819], [1.205217, 1.653597, 45.580429], [3.946411, 1.103368, 28.514559], [3.965404, 1.109106, 36.659337], [3.997394, 1.083199, 44.825175], [1.714112, 4.479733, 29.311837], [1.725512, 4.478573, 37.46512], [1.786291, 4.485159, 45.496631], [4.519822, 3.906083, 28.507193], [4.526859, 3.911618, 36.666267], [4.570944, 3.891228, 44.752493], [5.187968, 5.346294, 22.817931], [5.13917, 5.473896, 31.003232], [5.161445, 5.475663, 39.141945], [5.252519, 5.380335, 47.221946], [3.318629, 2.67229, 30.967888], [3.338576, 2.668516, 39.102945], [3.349054, 2.748772, 47.21627], [5.645927, -0.01643, 24.849759], [5.633113, -0.004758, 32.99909], [5.660535, -0.01023, 41.110183], [2.805522, 2.802794, 24.820215], [2.832613, 2.795742, 32.99909], [2.864165, 2.787512, 41.11759], [2.858761, 2.787842, 0.073833], [5.629111, -0.002959, 28.916204], [5.645958, -0.006661, 37.062229], [5.696779, -0.039583, 45.139002], [2.83501, 2.79108, 28.914298], [2.845458, 2.793839, 37.062229], [2.882148, 2.79387, 45.178482], [2.885423, 5.400841, 26.844585], [2.894975, 5.407997, 34.999889], [2.929522, 5.39567, 43.121156], [5.588968, 2.596025, 26.810395], [5.595334, 2.589724, 34.991765], [5.637115, 2.581544, 43.090968], [2.785207, 0.166337, 22.945446], [2.771217, 0.182322, 30.983533], [2.795941, 0.179682, 39.124568], [2.849914, 0.192877, 47.179615], [0.07681, 2.99966, 30.991393], [0.095581, 2.997955, 39.132693], [0.11367, 2.93116, 47.253021]]}}, "run_times": ["r²SCAN relaxation of a strained layer in the DFT code, 4 runs (20 atoms): 37 to 53 s each on 16 vCPUs (AMD EPYC).", "r²SCAN bands and permittivity of a strained layer in the DFT code, 2 runs (20 atoms): 95 to 249 s each on 16 vCPUs (AMD EPYC, Intel Xeon).", "r²SCAN, HSE06, dielectric-dependent hybrid and spin–orbit levels of a strained layer in the DFT code, 2 runs (20 atoms): 165 to 391 s each on 16 vCPUs (AMD EPYC, Intel Xeon).", "r²SCAN relaxation of the superlattice (120 atoms): 204 s on 16 vCPUs (AMD EPYC)."]}